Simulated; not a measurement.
{"formula": "KGdBeSe3", "space_group": "Cmcm", "property": "orbital make-up of the electronic states", "method": {"name": "r²SCAN+rVV10, with Löwdin's projections of the states", "program": "our DFT code", "known_error": "In our tests on 61 crystals, our DFT code and VASP agreed within 0.05 eV on a centre and 1 point on a share nine times in ten, but another choice of orbitals often changes a share by 10 to 60% of itself, and typically moves a centre by 0.1 eV, or by 0.3 for an early metal's d and 0.7 for a metal's p."}, "notes": ["Our DFT code projects the states on free atoms' orbitals, made orthogonal by Löwdin's method, and our own script averages over energy, so counts and shares are approximate.", "A shell's centre is the mean energy of the middle 80% of its filled states, over all its element's atoms, and its marks are the means around their 10% and 90% points. Its count includes its share of the bonds, so a formally empty shell has one too.", "r²SCAN puts Gd's filled 4f states about 3 eV too high, and its empty ones too low.", "Energies are from the valence-band top, and states are counted down to −12 eV, or −17 for K 3p, Gd 5d and Se 4p. A shell may have gaps between its marks, so its centre is a mean and needn't be a level. Weight in a distant band can pull a mark far out, and the centre too.", "The shares of the highest filled and the lowest empty state are means over any states that are degenerate with them. Those within 0.3 eV can differ, since a flatter band nearby can outweigh that state.", "The rest of the states lies in shells that aren't named, such as most elements' outer s, or in no orbital, as between the atoms. Most metals' empty p shells aren't projected on, so their neighbours' counts and shares take in part of that weight.", "The d shell of Gd is wide enough to take in part of the neighbours' states, so its weight in the filled states can be too high.", "These states are calculated without spin–orbit coupling, which would split Gd 4f and Se 4p.", "The remaining notes are on the crystal's structure and ground state.", "The gap in r²SCAN+rVV10 is typically 20 to 30% too narrow, by our tests.", "r²SCAN+rVV10 can choose the wrong magnetic order, or give one to a crystal that really has none."], "values": {"filled_shells": {"K 3p": {"electrons_per_atom": 6.0, "centre_eV": -13.19, "lower_mark_eV": -13.3, "upper_mark_eV": -12.9}, "Gd 5d": {"electrons_per_atom": 1.8, "centre_eV": null, "lower_mark_eV": null, "upper_mark_eV": -1.1}, "Gd 4f": {"electrons_per_atom": 7.1, "centre_eV": -4.24, "lower_mark_eV": -4.3, "upper_mark_eV": -4.1}, "Se 4p": {"electrons_per_atom": 4.7, "centre_eV": -1.81, "lower_mark_eV": -3.5, "upper_mark_eV": -0.5}}, "shares_within_0.3_eV_of_the_valence_band_top_percent": {"Se 4p": 93, "Gd 4f": 3, "Gd 5d": 1, "the rest": 2}, "shares_within_0.3_eV_of_the_conduction_band_bottom_percent": {"Gd 4f": 71, "Gd 5d": 18, "Se 4p": 3, "the rest": 8}, "shares_of_the_highest_filled_state_percent": {"Se 4p": 94, "Gd 4f": 4, "the rest": 2}, "shares_of_the_lowest_empty_state_percent": {"Gd 5d": 68, "Se 4p": 9, "the rest": 23}}, "structure": {"cell": {"a": 4.033, "b": 14.273, "c": 10.896}, "sites": [["K", "4c", 0, 0.2587, 0.25], ["Gd", "4a", 0, 0, 0], ["Be", "4c", 0, 0.542, 0.25], ["Se", "4c", 0, 0.9426, 0.25], ["Se", "8f", 0, 0.3723, 0.5799]], "relaxed_in": "r²SCAN+rVV10", "starting_structure": "a calculated one from the Open Quantum Materials Database"}, "ground_state": {"method": "r²SCAN+rVV10", "program": "our DFT code", "energy_above_hull_meV_per_atom": 62, "magnetic_order": "antiferromagnetic"}, "notes_on_the_results": {"notes": ["Part of Gd 5d lies far down, among the s bands, which pull its lower mark down to −11.3 eV, and can pull its centre too, which comes out at −3.07 eV, so neither is given as a value.", "The highest energy at which K 3p holds most of the states is −13.04 eV, and the next band begins 0.15 eV above that."]}, "run_times": {"this_property": ["Our DFT code, r²SCAN+rVV10 single point with density of states (24 atoms, 48 k-points, 280-point k-mesh for the density of states, spin-polarised): 3.2 min on 16 vCPUs (Intel Xeon)."]}}